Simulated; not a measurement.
{"formula": "Cr5Te2Se6", "space_group": "C2/m", "property": "magnetic ground state among collinear orders", "method": {"name": "r²SCAN", "program": "dft", "known_error": "On metals of V to Ni other than oxides and halides in our tests, it told rightly whether a magnet has a net moment or is an antiferromagnet in 82 of 96, made strong magnets' net moments 14% too large on average, and gave moments to 13 of 22 that have no magnetic order. Its competing phases and elements may have used any of our builds. Put on one zero, their energies agreed within 0.13 meV per atom in nine of ten, but about one magnetic run in fifty ended in another state."}, "notes": ["The moments are spins alone, and a site's is that within a sphere whose radius is about 0.4 of its atom's shortest bond.", "A label such as Cr1 counts that element's sites, in the structure's order.", "The values with spin–orbit coupling rest on a further run, with no atom moved and the spins started along c. All the others leave it out.", "The polarisation is averaged over about 0.1 eV.", "Moments that are too large can reverse the polarisation's sign, as they do in iron.", "In our tests r²SCAN made most magnetic metals' net moments too large, a few by over half. A weak moment can be several times too large, and even a large one may not be real.", "Without a U, r²SCAN can turn an insulating sulfide or selenide with moments into a metal, as r²SCAN did GaV₄S₈ in our tests, though most such metals had no gap in HSE06 either.", "r²SCAN's large moments on Cr made several metals' volumes over 5% too large in our tests."], "caution": "Some of these results are doubtful; see the notes after them.", "structure": {"cell": {"a": 11.977, "b": 7.338, "c": 8.643, "beta": 131.47}, "sites": [["Cr", "2a", 0, 0, 0], ["Cr", "4h", 0, 0.2167, 0.5], ["Cr", "4i", 0.2578, 0, 0.9873], ["Te", "4i", 0.2994, 0, 0.345], ["Se", "4i", 0.2073, 0, 0.6603], ["Se", "8j", 0.0548, 0.2384, 0.8409]], "relaxed_in": "r²SCAN", "starting_structure": "a calculated one from the Open Quantum Materials Database"}, "values": {"magnetic_order": "ferromagnetic", "kind_of_order_is_decided_in_this_method": true, "net_moment_μB_per_formula_unit": 14.09, "magnetisation_T": 0.58, "site_moments_μB": {"Cr1": 3.07, "Cr2": 2.83, "Cr3": 2.92, "Te": -0.22, "Se1": -0.2, "Se2": -0.17}, "spin_polarisation_at_fermi_level_percent": 76, "with_spin_orbit": {"sizes_of_spin_moments_μB": {"Cr": {"from": 2.84, "to": 3.08}, "Te": 0.22, "Se": 0.18}, "net_spin_moment_μB_per_formula_unit": 14.18}, "without_it_on_the_same_k_points": {"sizes_of_spin_moments_μB": {"Cr": {"from": 2.84, "to": 3.07}, "Te": 0.22, "Se": 0.18}, "net_spin_moment_μB_per_formula_unit": 14.1}, "list_of_orders": [{"order": "parallel spins", "energy_meV_per_magnetic_atom": 0}, {"order": "spins opposed in half of the Cr1–Cr3 pairs at 3.16 Å, none of the Cr2–Cr2 pairs at 3.18 Å and none of the Cr3–Cr3 pairs at 3.69 Å", "energy_meV_per_magnetic_atom": 26}, {"order": "spins opposed in all of the Cr1–Cr3 pairs at 3.16 Å, none of the Cr2–Cr2 pairs at 3.18 Å and none of the Cr3–Cr3 pairs at 3.69 Å", "energy_meV_per_magnetic_atom": 31}]}, "ground_state": {"method": "r²SCAN", "program": "dft", "energy_above_hull_meV_per_atom": 21}, "notes_on_the_results": {"notes": ["By their coarse meshes of k-points, the list's energies can be several meV off.", "This is the lowest state found from 22 collinear starts. The list's distances and energies, per Cr, are from rougher runs with fewer k-points, on the structure relaxed from parallel spins. With the two compared states relaxed and with the full k-points, the best other state lies 23 meV per Cr higher. The list leaves out further states, from +37 up."]}}